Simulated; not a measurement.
{"formula": "Ta2FeAl3", "space_group": "P6_3/mmc", "property": "altermagnetism and spin splitting", "method": {"name": "r²SCAN", "program": "dft", "known_error": "Its classing of a given order agreed with a second analysis for all 137 antiferromagnets in our tests, and r²SCAN overstated the largest splitting by 40% in the one metal that we set against photoemission (Yang et al., arXiv:2405.12575)."}, "notes": ["In the calculated order, spins are opposed in all of the Fe–Fe pairs at 4.02 Å and in none at 5.06 Å. The real crystal's pattern can be another.", "The remaining notes are on the crystal's structure and ground state.", "r²SCAN can give a metal moments that are too large, or that the real one lacks, and can choose the wrong order."], "structure": {"cell": {"a": 5.058, "c": 8.041}, "sites": [["Ta", "4f", "1/3", "2/3", 0.0647], ["Fe", "2a", 0, 0, 0], ["Al", "6h", 0.8325, 0.665, 0.25]], "relaxed_in": "r²SCAN", "starting_structure": "a calculated one from the Open Quantum Materials Database"}, "values": {"is_altermagnet": true, "largest_spin_moment_within_a_sphere_μB": 2.19, "wave_type": "g", "mean_splitting_in_the_top_1_eV_of_filled_states_eV": 0.044, "mean_splitting_in_the_bottom_1_eV_of_empty_states_eV": 0.054, "largest_splitting_in_those_filled_states_eV": 0.472, "largest_spin_polarisation_of_a_current_percent": 0, "is_clearly_below_other_sorts_of_order": null, "best_other_order_less_best_altermagnet_meV_per_magnetic_atom": 33}, "ground_state": {"method": "r²SCAN", "program": "dft", "energy_above_hull_meV_per_atom": 0, "magnetic_order": "antiferromagnetic"}, "notes_on_the_results": {"notes": ["It is an altermagnet, of g-wave type. No translation or inversion takes one spin's atoms to the other's, but a sixfold screw rotation does. So the two spins' bands are split, with a sign that changes across four surfaces through Γ. Of the orders that were searched, the best that isn't an altermagnet lies 33 meV per Fe higher. That compares the best order of each sort on the structure and k-points of the search's rougher runs, and so leaves out what each gains by relaxing. An order that alternates from cell to cell is no altermagnet. For each of the 3 distinct ways to double the cell, the one that is most like this order was also run, with no atom moved from this order's own relaxed structure. The lowest of those, which alternates across the (100) planes, lies 35 meV per Fe higher. The energy that is given for the best other order counts the lowest of the doubled cells too.", "The splittings leave out spin–orbit coupling, and are between each band and the same band of the other spin at its k-point. A mean splitting is over a mesh of 1,009 k-points that is skewed to keep off the planes where symmetry allows no splitting. The largest splitting found in the top 1 eV of the filled states is 0.47 eV, between −0.51 and −0.04 eV from the Fermi level, at a point near k = (0.31, 0, 0.25). Bands are paired in order of energy, which understates a splitting where they cross. By its symmetry, a current is unpolarised in every direction. Here k is in the reciprocal axes of the conventional cell."]}, "run_times": {"this_property": ["r²SCAN single point with band energies (12 atoms, 600 k-points, bands at 504 k-points, spin-polarised): 26 s on 16 vCPUs (AMD EPYC).", "r²SCAN single point, 4 runs (spin-polarised): from 11 s (12 atoms, 8×8×8 k-mesh) to 31 s (24 atoms, 256 k-points) on 16 vCPUs (AMD EPYC), summing to 88 s.", "Together these used 30 vCPU-minutes."]}}